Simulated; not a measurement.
{"formula": "BaSr3Sb2O", "space_group": "I4mm", "property": "Seebeck coefficient against doping and temperature", "of": {"carriers": "holes"}, "method": {"name": "Boltzmann equation at a constant relaxation time, on r²SCAN's bands with spin–orbit coupling and without rVV10", "program": "The DFT code and BoltzTraP2 26.3.1", "known_error": "In our tests on 18 doped crystals with gaps under 1 eV in r²SCAN, it missed 76 measured coefficients by 24 μV/K in the median, and nine in ten by under 100. Our checks add no k-points between the lines that a note describes, so a value can occasionally be off by several times what they show, above all where many bands cross near an edge, as in a supercell."}, "notes": ["Each mass is that of one parabolic band with as many holes and the same conductivity or Seebeck coefficient. Those are of the holes alone, and count the undoped crystal's own among them.", "While one sign of carrier conducts, the coefficient depends on how the relaxation time changes with energy, and not on its length. The second set of values has scattering in proportion to the density of states, which in doped crystals missed measurements by more, nearly always falling short, and sometimes had the wrong sign.", "The highest power factor is sought among the dopings of 10¹⁷ to 10²¹ per cm³ that give the coefficient the carriers' own sign, and leave the Fermi level within 0.5 eV of the gap.", "Doping only moves the Fermi level in the static crystal's bands, which is crude at 10²¹ per cm³. Phonon drag and polarons are left out, and whether the crystal can be so doped or so heated isn't calculated.", "The remaining notes are on the crystal's structure and ground state.", "Without spin–orbit coupling, a narrow gap in r²SCAN+rVV10 of a compound of Sb, Te, Hg or Tl can be too wide as well as too narrow.", "With spin–orbit coupling a gap in r²SCAN+rVV10 is usually too narrow, so it needn't be nearer the real one than the gap without."], "caution": "Some of these results are doubtful; see the notes after them.", "structure": {"cell": {"a": 5, "c": 17.686}, "sites": [["Ba", "2a", 0, 0, 0], ["Sr", "2a", 0, 0, 0.3366], ["Sr", "4b", 0, 0.5, 0.1767], ["Sb", "2a", 0, 0, 0.5397], ["Sb", "2a", 0, 0, 0.8085], ["O", "2a", 0, 0, 0.1905]], "relaxed_in": "r²SCAN+rVV10", "starting_structure": "a calculated one, made by putting other elements into a structure from the Materials Project or the Crystallography Open Database and relaxing it with the learned potential PET-OMat"}, "values": {"net_doping_per_cm3": [1e+18, 1e+19, 1e+20, 1e+21], "seebeck_coefficient_microvolt_per_K": {"300 K": [416, 226, 70, 25], "600 K": [508, 312, 136, 49], "900 K": [540, 374, 191, 76]}, "seebeck_coefficient_with_scattering_by_density_of_states_microvolt_per_K": {"300 K": [355, 169, 35, -10], "600 K": [447, 252, 76, -18], "900 K": [428, 304, 117, -13]}, "seebeck_coefficient_by_axis_microvolt_per_K": {"a": {"300 K": [417, 226, 70, 25], "600 K": [508, 312, 134, 49], "900 K": [540, 373, 189, 76]}, "c": {"300 K": [367, 173, 98, 14], "600 K": [537, 349, 236, 34], "900 K": [496, 446, 269, 63]}}, "conductivity_over_relaxation_time_1e18_per_ohm_m_s": {"300 K": [0.086, 0.83, 6.4, 27], "600 K": [0.067, 0.65, 5.4, 25], "900 K": [0.053, 0.5, 4.4, 23]}, "conductivity_over_relaxation_time_by_axis_1e18_per_ohm_m_s": {"a": {"300 K": [0.13, 1.2, 9.5, 38], "600 K": [0.099, 0.96, 8.0, 36], "900 K": [0.078, 0.74, 6.5, 33]}, "c": {"300 K": [0.0039, 0.034, 0.12, 3.5], "600 K": [0.0025, 0.024, 0.22, 3.0], "900 K": [0.0028, 0.025, 0.26, 2.5]}}, "undoped_seebeck_coefficient_microvolt_per_K": {"600 K": -155, "900 K": -147}, "undoped_seebeck_coefficient_with_scattering_by_density_of_states_microvolt_per_K": {"600 K": -512, "900 K": -379}, "undoped_seebeck_coefficient_by_axis_microvolt_per_K": {"a": {"600 K": -119, "900 K": -125}, "c": {"600 K": -760, "900 K": -503}}, "undoped_conductivity_over_relaxation_time_1e18_per_ohm_m_s": {"600 K": 0.00045, "900 K": 0.016}, "undoped_conductivity_over_relaxation_time_by_axis_1e18_per_ohm_m_s": {"a": {"600 K": 0.00064, "900 K": 0.022}, "c": {"600 K": 7.6e-05, "900 K": 0.0027}}, "undoped_carriers_of_each_sign_per_cm3": {"600 K": 2700000000000000.0, "900 K": 1.1e+17}, "fermi_level_below_the_valence_band_top_eV": {"300 K": [-0.06, 0.01, 0.12, 0.38], "600 K": [-0.18, -0.06, 0.09, 0.37], "900 K": [-0.34, -0.16, 0.04, 0.34]}, "conductivity_mass_in_electron_masses": {"300 K": [0.33, 0.34, 0.44, 1.1], "600 K": [0.42, 0.43, 0.52, 1.1], "900 K": [0.55, 0.56, 0.64, 1.2]}, "seebeck_mass_in_electron_masses": {"300 K": [0.55, 0.55, 0.52, 0.83], "600 K": [0.56, 0.56, 0.57, 0.82], "900 K": [0.61, 0.61, 0.64, 0.87]}, "highest_power_factor_over_relaxation_time_1e10_W_per_m_K2_s": {"300 K": 4.9, "600 K": 10, "900 K": 17}, "doping_at_that_power_factor_per_cm3": {"300 K": 3e+19, "600 K": 7e+19, "900 K": 2e+20}, "seebeck_coefficient_at_that_power_factor_microvolt_per_K": {"300 K": 154, "600 K": 164, "900 K": 155}, "gap_of_these_bands_eV": 0.93}, "ground_state": {"method": "r²SCAN+rVV10", "program": "dft", "energy_above_hull_meV_per_atom": 0, "magnetic_order": "none"}, "notes_on_the_results": {"notes": ["The undoped crystal's own electrons and holes change the coefficient by 10 μV/K or more up to 10¹⁸ per cm³ at 900 K, and the second set's often at heavier doping and lower temperature too. Those values hang on the gap, and on giving electrons and holes the same relaxation time. r²SCAN usually makes a gap too narrow. HSE06 gives these bands a gap of 1.13 eV.", "The bands have a gap of 0.93 eV, against a gap of 1.12 eV without spin–orbit coupling.", "Within 0.3 eV of their top, the valence bands have maxima at the zone-boundary point k = (0, 0, 1) (one valley) and at Γ (one valley, 0.19 eV lower). Here k is in the reciprocal axes of the conventional cell. Valleys with a barrier of under 15 meV between them count as one. Where two bands cross, the interpolation can make the crossing look like a valley.", "The sums count the calculated bands' states within 1.2 eV of the band edges, with BoltzTraP2's limit on the Fermi function's argument (fd._FD_XMAX) set to 60. For the second set, our script finds the mean squared velocity at each energy in bins of 0.005 meV, on up to eight randomly shifted k-meshes.", "BoltzTraP2 interpolated the bands from 162 k-points that symmetry leaves distinct, and misses further points near the edges by about 1 meV. The crystal's lattice planes lie up to 8.8 Å apart, so each k-point near a band edge was put on a line of 12 across the zone, at right angles to those planes. As a check, the sums were repeated with lines of half as many, and with a Fourier series that is smoother from one line to the next, each time with other random shifts. That changes the given tables of Seebeck coefficients and conductivities by 3% or less, with a coefficient's size taken as at least 86 μV/K and at most 500.", "The undoped values hang on the gap, and the coefficient above all on the assumption that electrons and holes have the same relaxation time. At 600 K they hold only for a perfect crystal, since a real one's defects can outnumber so few carriers. At 300 K so few carriers cross the gap that they aren't given.", "The values without an axis are for grains of all orientations side by side. It can conduct under 5% as well along c as it does at best, so the coefficient there is of little use, and a few carriers of the other sign can set it."]}, "run_times": {"this_property": ["r²SCAN single point, 2 runs (7 atoms): 10 s (243 k-points) and 11 s (75 k-points) on 4 vCPUs (AMD EPYC).", "r²SCAN single point with band energies, 6 runs (7 atoms, 75 k-points): from 8 s (bands at 6 k-points) to 19 s (bands at 50 k-points) on 4 vCPUs (AMD EPYC), summing to 70 s.", "r²SCAN+SOC single point with band energies, 3 runs (7 atoms, 75 k-points): from 15 s (bands at 30 k-points) to 17 s (bands at 39 k-points) on 16 vCPUs (AMD EPYC), summing to 48 s.", "r²SCAN+SOC single point with band energies (7 atoms, 75 k-points, bands at 91 k-points): 1.9 min on 4 vCPUs (Intel Xeon).", "BoltzTraP2, band interpolation and Boltzmann transport, 3 runs (7 atoms, 18 bands): from 34 s to 37 s (both of those: 162 irreducible k-points) on 4 vCPUs (AMD EPYC), summing to 1.8 min.", "BoltzTraP2, band interpolation and search for valleys (7 atoms, 18 bands, 77 irreducible k-points): 3 s on 4 vCPUs (AMD EPYC).", "Together these used 34 vCPU-minutes."]}}